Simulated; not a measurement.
{"material": "V₂C on 4H-SiC(000-1)", "family": "contacts to silicon carbide", "design": {"semiconductor": "4H-SiC", "face": "(000-1)", "contact": "V2C"}, "name": "V₂C on 4H-SiC(000-1)", "semiconductor": "4H-SiC", "semiconductor_face": "(000-1)", "contact": "V2C", "contact_structure": "relaxed from COD 1533881", "contact_space_group": "Pbcn", "spin": "none, so any magnetic order is left out", "terminating_element": null, "segregated_element": null, "method": "Periodic cells of alternating semiconductor and contact, each with two interfaces and its own orientation of the contact, which takes the strain. The learned potential PET-MAD chose each cell's endings and arrangement. Our DFT code then relaxed all but the semiconductor's middle in r²SCAN (PAW, 480 eV). A barrier joins r²SCAN's Fermi level to the bulk's HSE06 band edges through the electrostatic potential in that middle, with spin–orbit coupling in the valence edge. It is the named face's, and the interface energy is the mean of that face's and the opposite one's. The interface energy is against the bulk semiconductor and the strained contact, whose strain energy is the learned potential's, at the chemical potentials given, which are in the middle of any range that is left free, and against the pure element for any added atoms. That with no reservoir has each cell at the potentials that favour it least, of those that the two crystals allow. A relaxation has settled once its forces are under 0.12 eV/Å and the next step promises under 0.03 eV, or once they are under 0.35 eV/Å and two steps have gained under 0.03 eV.", "check_against_measurements": {"summary": "This method failed its comparison with measurements on such contacts. Against 8 published barriers of cleanly laid or reacted contacts on bare 6H-SiC, it was 0.39 eV off (root mean square), and 0.18 eV too high on average. Seven more, on oxygen-covered 3C-SiC, were 0.71 eV too low. Over all 15, the difference between two contacts was 0.51 eV off, which is worse than the 0.41 eV of predicting none, and had the right sign in only 12 of 23 pairs that differ by 0.2 eV or more. Most compounds, and interface energies, are unchecked. The calculated gaps are 0.11 to 0.14 eV under the measured ones in Hara's thesis (Kyoto University). So these values are this method's, and aren't known to be a real contact's.", "properties": {}}, "notes": ["on this polar face the barrier is rough, as the potential's slope in the semiconductor's middle is followed in a straight line to the face", "every interface is clean and at 0 K; the search lets the outer 3 to 4 Å of each crystal mix, which for a reactive metal can take up most or all of the contact, as that may be only 11 Å thick", "the search is short and can miss the lowest arrangement, and the barriers have no image lowering or band bending", "the k-mesh is shifted to leave out the zone's centre, so states at a band's very edge aren't sampled; a negative barrier means that the Fermi level lies in the band, and its size is rough", "VASP supplied the band edges' small steps from the k-mesh to the true extrema, and the spin–orbit shift", "the search could add or remove outer atoms, so the element that meets the contact needn't be the one that usually ends this face"], "electron_barrier_eV": 1.51, "hole_barrier_eV": 1.63, "hse06_band_gap_eV": 3.14, "interface_energy_J_per_m2": 2.62, "interface_energy_with_no_reservoir_J_per_m2": 2.86, "values_are": "means over the cells", "cells_without_a_result": 0, "barrier_standard_error_eV": 0.21, "barrier_standard_error_is": "from these cells' scatter", "chemical_potentials_against_the_elements_eV": {"Si": -0.36, "C": -0.36, "V": -0.72}, "cells": [{"contact_face": "(011)", "contact_strains_percent": [5.0, 2.3], "area_angstrom2": 73.7, "formula": "C101Si79V54", "electron_barrier_eV": 1.72, "hole_barrier_eV": 1.42, "interface_energy_J_per_m2": 2.68, "rough_electron_barrier_at_the_opposite_face_eV": 1.08, "k_mesh": [4, 4, 1], "largest_force_eV_per_angstrom": 0.049, "relaxation_settled": true, "thickest_mixed_layer_angstrom": 1.1, "contact_atoms": 81, "contact_atoms_over_3.6_angstrom_from_the_semiconductors": 45, "structure_from_the_learned_potential": {"lattice_angstrom": [[9.227, 0.0, 0.0], [4.614, 7.991, 0.0], [-0.01, 2.854, 34.098]], "species": ["V", "V", "C", "C", "C", "V", "V", "V", "V", "C", "C", "V", "V", "V", "V", "V", "C", "C", "C", "C", "V", "V", "V", "Si", "Si", "Si", "Si", "Si", "Si", "Si", "Si", "Si", "C", "C", "C", "C", "C", "C", "C", "C", "C", "Si", "Si", "Si", "Si", "Si", "Si", "Si", "Si", "Si", "C", "C", "C", "C", "C", "C", "C", "C", "C", "Si", "Si", "Si", "Si", "Si", "Si", "Si", "Si", "Si", "C", "C", "C", "C", "C", "C", "C", "C", "C", "Si", "Si", "Si", "Si", "Si", "Si", "Si", "Si", "Si", "C", "C", "C", "C", "C", "C", "C", "C", "C", "Si", "Si", "Si", "Si", "Si", "Si", "Si", "Si", "Si", "C", "C", "C", "C", "C", "C", "C", "C", "C", "Si", "Si", "Si", "Si", "Si", "Si", "Si", "Si", "Si", "C", "C", "C", "C", "C", "C", "C", "C", "C", "Si", "Si", "Si", "Si", "Si", "Si", "Si", "Si", "Si", "C", "C", "C", "C", "C", "C", "C", "C", "C", "Si", "Si", "Si", "Si", "Si", "Si", "Si", "Si", "Si", "C", "C", "C", "C", "C", "C", "C", "C", "C", "Si", "Si", "Si", "V", "Si", "Si", "Si", "V", "C", "C", "V", "Si", "V", "C", "C", "V", "V", "V", "V", "V", "V", "C", "V", "V", "C", "V", "V", "C", "C", "V", "V", "V", "V", "C", "C", "V", "V", "V", "V", "C", "C", "V", "V", "V", "V", "C", "C", "V", "V", "V", "V", "C", "C", "V", "V", "V", "V", "C", "C", "V", "V", "V", "V", "C", "C", "V", "V"], "cartesian_positions_angstrom": [[7.808, 5.851, -14.707], [9.969, 1.9, -14.471], [2.792, 1.856, -14.325], [9.873, 5.49, -14.288], [8.551, 7.672, -14.22], [11.873, 5.55, -14.115], [4.889, 1.449, -13.908], [7.444, 0.184, -13.928], [5.134, 4.509, -13.55], [0.236, 0.15, -13.496], [7.192, 4.349, -13.442], [2.267, 0.224, -13.087], [9.167, 4.044, -13.108], [9.738, 6.927, -12.891], [2.844, 3.13, -12.831], [6.669, 2.694, -12.455], [4.716, 2.825, -12.334], [3.327, 5.155, -12.342], [6.318, 0.532, -12.332], [10.289, 2.475, -12.249], [4.72, 6.591, -12.22], [7.355, 5.925, -12.144], [8.603, 1.288, -12.066], [7.669, 7.987, -10.508], [3.049, 5.285, -10.479], [9.224, 5.315, -10.482], [6.189, 0.108, -10.48], [4.594, 2.65, -10.459], [10.679, 2.606, -10.405], [6.076, 5.275, -10.312], [7.732, 2.726, -10.236], [4.687, 7.989, -10.178], [10.77, 6.263, -9.907], [3.042, 3.526, -9.825], [7.665, 6.199, -9.819], [4.607, 0.89, -9.823], [4.554, 6.18, -9.755], [6.108, 3.515, -9.726], [7.732, 0.911, -9.716], [1.598, 0.89, -9.668], [9.263, 3.601, -9.68], [10.764, 6.234, -7.944], [4.609, 0.889, -7.914], [7.679, 6.208, -7.912], [3.066, 3.547, -7.901], [4.596, 6.207, -7.851], [6.14, 3.536, -7.84], [7.706, 0.899, -7.834], [1.566, 0.894, -7.818], [9.244, 3.576, -7.825], [9.221, 7.1, -7.301], [4.6, 4.432, -7.259], [10.783, 4.469, -7.264], [12.291, 7.104, -7.262], [6.148, 7.092, -7.255], [7.681, 4.444, -7.251], [6.146, 1.763, -7.249], [3.097, 1.787, -7.241], [9.243, 1.788, -7.226], [6.149, 1.771, -5.35], [7.686, 4.445, -5.35], [9.226, 7.103, -5.375], [9.231, 1.781, -5.337], [10.773, 4.453, -5.358], [12.297, 7.103, -5.355], [3.085, 1.781, -5.347], [4.608, 4.438, -5.351], [6.153, 7.098, -5.351], [7.69, 0.888, -4.723], [9.231, 3.561, -4.726], [10.761, 6.222, -4.728], [1.543, 0.887, -4.724], [3.074, 3.555, -4.721], [4.61, 6.215, -4.728], [4.615, 0.883, -4.726], [6.149, 3.551, -4.727], [7.692, 6.218, -4.727], [7.69, 0.888, -2.832], [9.227, 3.552, -2.832], [10.765, 6.215, -2.832], [1.538, 0.888, -2.832], [3.076, 3.552, -2.832], [4.614, 6.215, -2.832], [4.614, 0.888, -2.832], [6.152, 3.552, -2.832], [7.69, 6.215, -2.832], [0.0, 0.0, -2.209], [1.538, 2.664, -2.209], [3.076, 5.327, -2.209], [3.076, 0.0, -2.209], [4.614, 2.664, -2.209], [6.152, 5.327, -2.209], [6.152, 0.0, -2.209], [7.69, 2.664, -2.209], [9.227, 5.327, -2.209], [0.0, 0.0, -0.315], [1.538, 2.664, -0.315], [3.076, 5.327, -0.315], [3.076, 0.0, -0.315], [4.614, 2.664, -0.315], [6.152, 5.327, -0.315], [6.152, 0.0, -0.315], [7.69, 2.664, -0.315], [9.227, 5.327, -0.315], [7.69, 0.888, 0.315], [9.227, 3.552, 0.315], [10.765, 6.215, 0.315], [1.538, 0.888, 0.315], [3.076, 3.552, 0.315], [4.614, 6.215, 0.315], [4.614, 0.888, 0.315], [6.152, 3.552, 0.315], [7.69, 6.215, 0.315], [7.69, 0.888, 2.203], [9.227, 3.552, 2.203], [10.765, 6.215, 2.203], [1.538, 0.888, 2.203], [3.076, 3.552, 2.203], [4.614, 6.215, 2.203], [4.614, 0.888, 2.203], [6.152, 3.552, 2.203], [7.69, 6.215, 2.203], [6.152, 1.776, 2.826], [7.69, 4.44, 2.826], [9.227, 7.103, 2.826], [9.227, 1.776, 2.826], [10.765, 4.44, 2.826], [12.303, 7.103, 2.826], [3.076, 1.776, 2.826], [4.614, 4.44, 2.826], [6.152, 7.103, 2.826], [6.148, 1.79, 4.737], [7.696, 4.436, 4.732], [9.234, 7.108, 4.715], [9.22, 1.771, 4.733], [10.753, 4.432, 4.712], [12.306, 7.118, 4.72], [3.068, 1.754, 4.714], [4.619, 4.439, 4.711], [6.159, 7.103, 4.725], [7.671, 0.899, 5.389], [9.223, 3.536, 5.366], [10.768, 6.226, 5.33], [1.53, 0.877, 5.379], [3.072, 3.53, 5.281], [4.618, 6.221, 5.331], [4.614, 0.879, 5.38], [6.156, 3.567, 5.372], [7.709, 6.226, 5.363], [3.047, 3.484, 7.128], [10.784, 6.204, 7.202], [4.634, 6.203, 7.208], [7.74, 6.193, 7.252], [4.62, 0.88, 7.28], [1.514, 0.918, 7.288], [7.639, 0.954, 7.306], [9.23, 3.481, 7.284], [6.186, 3.599, 7.292], [3.09, 5.274, 7.685], [4.624, 2.68, 7.794], [9.299, 5.278, 7.817], [9.154, 0.0, 7.839], [6.176, 5.387, 7.871], [1.56, 2.66, 7.903], [3.048, 0.009, 7.941], [10.767, 7.958, 7.952], [7.664, 2.697, 8.004], [2.952, 4.758, 9.423], [4.34, 2.921, 9.63], [9.57, 4.89, 9.631], [6.554, 6.376, 9.677], [13.761, 7.919, 9.686], [3.136, 0.532, 9.801], [10.606, 7.924, 9.889], [7.38, 3.087, 10.145], [7.902, 4.999, 10.483], [1.338, 0.724, 10.503], [1.852, 2.773, 10.455], [4.471, 5.77, 10.798], [8.887, 6.682, 11.17], [5.601, 3.329, 11.17], [12.602, 7.451, 11.214], [11.281, 5.724, 11.305], [4.76, 1.437, 11.379], [8.826, 1.345, 11.661], [6.494, 5.153, 11.896], [9.12, 4.07, 12.044], [2.244, 0.209, 12.227], [11.171, 3.956, 12.291], [4.004, 3.838, 12.58], [11.045, 7.917, 12.615], [8.912, 7.974, 12.67], [6.594, 2.669, 12.932], [4.28, 6.697, 13.06], [6.32, 6.586, 13.333], [8.69, 2.541, 13.266], [1.523, 2.42, 13.516], [8.335, 6.382, 13.688], [11.082, 5.241, 13.974], [4.156, 1.367, 14.04], [5.051, 3.191, 14.205], [11.952, 7.127, 14.235], [5.956, 5.005, 14.586], [8.315, 1.014, 14.51], [8.523, 3.817, 14.812], [6.183, 7.828, 14.912], [9.484, 5.668, 15.144], [2.527, 1.725, 15.128], [3.434, 3.582, 15.401], [10.372, 7.532, 15.386], [6.103, 2.425, 15.777], [3.79, 6.434, 15.812], [5.838, 6.272, 16.139], [8.151, 2.279, 16.071], [7.932, 6.15, 16.402], [10.245, 2.189, 16.354], [3.566, 0.955, 16.675], [10.466, 4.936, 16.713], [3.309, 4.838, 16.972], [5.656, 0.828, 16.936], [5.335, 4.711, 17.282], [7.695, 0.7, 17.232], [8.042, 3.591, 17.598], [5.763, 7.547, 17.687], [2.023, 1.428, 17.912], [8.959, 5.395, 17.978], [2.927, 3.314, 18.293], [9.914, 7.254, 18.179], [5.48, 2.079, 18.532], [12.446, 6.141, 18.498], [6.394, 3.964, 18.77], [13.403, 7.958, 18.81], [9.644, 1.8, 19.052], [7.318, 5.796, 19.122]]}, "structure_relaxed_in_r2scan": {"lattice_angstrom": [[9.227, 0.0, 0.0], [4.614, 7.991, 0.0], [-0.059, 2.861, 34.057]], "species": ["V", "V", "C", "C", "C", "V", "V", "V", "V", "C", "C", "V", "V", "V", "V", "V", "C", "C", "C", "C", "V", "V", "V", "Si", "Si", "Si", "Si", "Si", "Si", "Si", "Si", "Si", "C", "C", "C", "C", "C", "C", "C", "C", "C", "Si", "Si", "Si", "Si", "Si", "Si", "Si", "Si", "Si", "C", "C", "C", "C", "C", "C", "C", "C", "C", "Si", "Si", "Si", "Si", "Si", "Si", "Si", "Si", "Si", "C", "C", "C", "C", "C", "C", "C", "C", "C", "Si", "Si", "Si", "Si", "Si", "Si", "Si", "Si", "Si", "C", "C", "C", "C", "C", "C", "C", "C", "C", "Si", "Si", "Si", "Si", "Si", "Si", "Si", "Si", "Si", "C", "C", "C", "C", "C", "C", "C", "C", "C", "Si", "Si", "Si", "Si", "Si", "Si", "Si", "Si", "Si", "C", "C", "C", "C", "C", "C", "C", "C", "C", "Si", "Si", "Si", "Si", "Si", "Si", "Si", "Si", "Si", "C", "C", "C", "C", "C", "C", "C", "C", "C", "Si", "Si", "Si", "Si", "Si", "Si", "Si", "Si", "Si", "C", "C", "C", "C", "C", "C", "C", "C", "C", "Si", "Si", "Si", "V", "Si", "Si", "Si", "V", "C", "C", "V", "Si", "V", "C", "C", "V", "V", "V", "V", "V", "V", "C", "V", "V", "C", "V", "V", "C", "C", "V", "V", "V", "V", "C", "C", "V", "V", "V", "V", "C", "C", "V", "V", "V", "V", "C", "C", "V", "V", "V", "V", "C", "C", "V", "V", "V", "V", "C", "C", "V", "V", "V", "V", "C", "C", "V", "V"], "cartesian_positions_angstrom": [[7.801, 5.864, -14.702], [9.963, 1.885, -14.461], [2.774, 1.841, -14.332], [9.868, 5.494, -14.268], [8.556, 7.705, -14.22], [11.889, 5.605, -14.102], [4.866, 1.501, -13.911], [7.455, 0.207, -13.925], [5.125, 4.482, -13.568], [0.252, 0.158, -13.488], [7.17, 4.343, -13.476], [2.285, 0.206, -13.082], [9.132, 4.034, -13.121], [9.697, 6.966, -12.916], [2.808, 3.144, -12.883], [6.603, 2.718, -12.445], [4.659, 2.825, -12.312], [3.317, 5.152, -12.345], [6.32, 0.545, -12.331], [10.282, 2.47, -12.248], [4.735, 6.606, -12.238], [7.262, 5.928, -12.161], [8.551, 1.258, -12.059], [7.649, 7.982, -10.52], [3.029, 5.273, -10.492], [9.211, 5.318, -10.511], [6.169, 0.096, -10.485], [4.564, 2.639, -10.44], [10.667, 2.599, -10.409], [6.062, 5.262, -10.296], [7.737, 2.738, -10.251], [4.692, 7.988, -10.181], [10.761, 6.253, -9.905], [3.025, 3.524, -9.807], [7.65, 6.183, -9.819], [4.595, 0.878, -9.817], [4.542, 6.178, -9.756], [6.097, 3.503, -9.727], [7.725, 0.911, -9.736], [1.59, 0.889, -9.655], [9.255, 3.601, -9.683], [10.76, 6.228, -7.944], [4.603, 0.883, -7.915], [7.675, 6.202, -7.915], [3.058, 3.543, -7.894], [4.59, 6.205, -7.852], [6.137, 3.528, -7.84], [7.71, 0.902, -7.846], [1.567, 0.895, -7.814], [9.239, 3.574, -7.831], [9.217, 7.096, -7.296], [4.599, 4.43, -7.254], [10.776, 4.466, -7.254], [12.289, 7.109, -7.262], [6.144, 7.09, -7.255], [7.677, 4.439, -7.248], [6.148, 1.756, -7.248], [3.097, 1.784, -7.229], [9.242, 1.788, -7.221], [6.149, 1.768, -5.352], [7.685, 4.442, -5.352], [9.225, 7.1, -5.376], [9.231, 1.78, -5.337], [10.772, 4.452, -5.356], [12.296, 7.103, -5.358], [3.086, 1.78, -5.345], [4.607, 4.436, -5.352], [6.151, 7.096, -5.354], [7.69, 0.886, -4.722], [9.23, 3.559, -4.724], [10.761, 6.221, -4.726], [1.542, 0.885, -4.723], [3.074, 3.554, -4.719], [4.609, 6.214, -4.727], [4.615, 0.88, -4.724], [6.147, 3.549, -4.726], [7.69, 6.216, -4.727], [7.69, 0.888, -2.832], [9.227, 3.552, -2.832], [10.765, 6.215, -2.832], [1.538, 0.888, -2.832], [3.076, 3.552, -2.832], [4.614, 6.215, -2.832], [4.614, 0.888, -2.832], [6.152, 3.552, -2.832], [7.69, 6.215, -2.832], [0.0, 0.0, -2.209], [1.538, 2.664, -2.209], [3.076, 5.327, -2.209], [3.076, 0.0, -2.209], [4.614, 2.664, -2.209], [6.152, 5.327, -2.209], [6.152, 0.0, -2.209], [7.69, 2.664, -2.209], [9.227, 5.327, -2.209], [0.0, 0.0, -0.315], [1.538, 2.664, -0.315], [3.076, 5.327, -0.315], [3.076, 0.0, -0.315], [4.614, 2.664, -0.315], [6.152, 5.327, -0.315], [6.152, 0.0, -0.315], [7.69, 2.664, -0.315], [9.227, 5.327, -0.315], [7.69, 0.888, 0.315], [9.227, 3.552, 0.315], [10.765, 6.215, 0.315], [1.538, 0.888, 0.315], [3.076, 3.552, 0.315], [4.614, 6.215, 0.315], [4.614, 0.888, 0.315], [6.152, 3.552, 0.315], [7.69, 6.215, 0.315], [7.69, 0.888, 2.203], [9.227, 3.552, 2.203], [10.765, 6.215, 2.203], [1.538, 0.888, 2.203], [3.076, 3.552, 2.203], [4.614, 6.215, 2.203], [4.614, 0.888, 2.203], [6.152, 3.552, 2.203], [7.69, 6.215, 2.203], [6.152, 1.776, 2.826], [7.69, 4.44, 2.826], [9.227, 7.103, 2.826], [9.227, 1.776, 2.826], [10.765, 4.44, 2.826], [12.303, 7.103, 2.826], [3.076, 1.776, 2.826], [4.614, 4.44, 2.826], [6.152, 7.103, 2.826], [6.152, 1.79, 4.734], [7.694, 4.438, 4.731], [9.233, 7.109, 4.717], [9.216, 1.773, 4.734], [10.753, 4.434, 4.717], [12.301, 7.115, 4.727], [3.072, 1.754, 4.715], [4.621, 4.441, 4.712], [6.156, 7.105, 4.728], [7.669, 0.896, 5.384], [9.223, 3.539, 5.356], [10.762, 6.226, 5.339], [1.53, 0.884, 5.368], [3.074, 3.531, 5.276], [4.615, 6.219, 5.33], [4.622, 0.88, 5.372], [6.156, 3.568, 5.363], [7.708, 6.226, 5.36], [3.051, 3.494, 7.121], [10.773, 6.207, 7.224], [4.628, 6.203, 7.212], [7.721, 6.202, 7.256], [4.635, 0.887, 7.273], [1.516, 0.928, 7.277], [7.638, 0.949, 7.308], [9.22, 3.495, 7.274], [6.184, 3.6, 7.283], [3.079, 5.277, 7.695], [4.628, 2.682, 7.783], [9.276, 5.281, 7.826], [9.167, 0.001, 7.821], [6.167, 5.385, 7.868], [1.555, 2.675, 7.88], [3.06, 0.032, 7.907], [10.768, 7.962, 7.986], [7.662, 2.696, 7.974], [2.94, 4.716, 9.421], [4.362, 2.913, 9.612], [9.504, 4.887, 9.642], [6.488, 6.368, 9.716], [13.682, 7.955, 9.661], [3.087, 0.496, 9.771], [10.636, 7.96, 9.954], [7.332, 3.045, 10.173], [7.84, 5.008, 10.485], [1.304, 0.649, 10.478], [1.802, 2.735, 10.523], [4.419, 5.78, 10.77], [8.824, 6.68, 11.205], [5.548, 3.308, 11.195], [12.495, 7.418, 11.189], [11.217, 5.68, 11.307], [4.596, 1.46, 11.424], [8.677, 1.337, 11.622], [6.428, 5.132, 11.901], [9.006, 4.087, 12.058], [2.142, 0.167, 12.22], [11.081, 3.917, 12.284], [3.935, 3.878, 12.605], [10.96, 7.94, 12.623], [8.816, 7.955, 12.687], [6.521, 2.652, 12.93], [4.168, 6.621, 13.036], [6.226, 6.564, 13.335], [8.619, 2.529, 13.25], [1.449, 2.387, 13.473], [8.241, 6.368, 13.693], [10.969, 5.246, 13.903], [4.065, 1.352, 14.03], [4.98, 3.174, 14.189], [11.858, 7.117, 14.21], [5.91, 4.984, 14.593], [8.272, 0.995, 14.495], [8.42, 3.843, 14.792], [6.076, 7.852, 14.867], [9.411, 5.669, 15.147], [2.446, 1.74, 15.121], [3.375, 3.571, 15.372], [10.31, 7.517, 15.398], [6.025, 2.413, 15.749], [3.721, 6.427, 15.775], [5.761, 6.291, 16.104], [8.081, 2.269, 16.025], [7.854, 6.194, 16.407], [10.182, 2.21, 16.337], [3.51, 0.926, 16.641], [10.399, 4.907, 16.679], [3.247, 4.839, 16.931], [5.589, 0.824, 16.929], [5.266, 4.728, 17.252], [7.627, 0.718, 17.212], [7.974, 3.588, 17.55], [5.697, 7.568, 17.636], [1.965, 1.436, 17.876], [8.902, 5.38, 17.95], [2.882, 3.311, 18.251], [9.888, 7.242, 18.18], [5.423, 2.092, 18.493], [12.34, 6.167, 18.443], [6.326, 3.974, 18.724], [13.35, 7.97, 18.77], [9.592, 1.82, 19.029], [7.272, 5.775, 19.093]]}}, {"contact_face": "(010)", "contact_strains_percent": [6.5, 2.3], "area_angstrom2": 49.2, "formula": "C73Si54V48", "electron_barrier_eV": 1.3, "hole_barrier_eV": 1.83, "interface_energy_J_per_m2": 2.57, "rough_electron_barrier_at_the_opposite_face_eV": 1.41, "k_mesh": [6, 4, 1], "largest_force_eV_per_angstrom": 0.109, "relaxation_settled": true, "thickest_mixed_layer_angstrom": 0.0, "contact_atoms": 72, "contact_atoms_over_3.6_angstrom_from_the_semiconductors": 46, "structure_from_the_learned_potential": {"lattice_angstrom": [[4.614, 2.664, 0.0], [-4.614, 7.991, 0.0], [2.974, 0.149, 38.963]], "species": ["V", "V", "V", "C", "V", "C", "V", "C", "C", "V", "V", "V", "V", "V", "V", "V", "C", "C", "C", "Si", "Si", "Si", "Si", "Si", "Si", "C", "C", "C", "C", "C", "C", "Si", "Si", "Si", "Si", "Si", "Si", "C", "C", "C", "C", "C", "C", "Si", "Si", "Si", "Si", "Si", "Si", "C", "C", "C", "C", "C", "C", "Si", "Si", "Si", "Si", "Si", "Si", "C", "C", "C", "C", "C", "C", "Si", "Si", "Si", "Si", "Si", "Si", "C", "C", "C", "C", "C", "C", "Si", "Si", "Si", "Si", "Si", "Si", "C", "C", "C", "C", "C", "C", "Si", "Si", "Si", "Si", "Si", "Si", "C", "C", "C", "C", "C", "C", "Si", "Si", "Si", "Si", "Si", "Si", "C", "C", "C", "C", "C", "C", "Si", "Si", "Si", "Si", "Si", "Si", "C", "V", "V", "V", "V", "C", "V", "V", "V", "C", "C", "V", "C", "C", "V", "V", "V", "V", "V", "V", "V", "V", "C", "C", "C", "C", "V", "V", "V", "V", "V", "V", "V", "V", "C", "C", "C", "C", "V", "V", "V", "V", "V", "V", "V", "V", "C", "C", "C", "C", "V", "V", "V", "V"], "cartesian_positions_angstrom": [[1.929, 4.193, -15.23], [1.49, 1.22, -15.193], [-0.843, 5.219, -15.151], [-0.591, 1.37, -15.192], [-0.386, 8.147, -15.135], [-2.926, 5.363, -15.082], [3.71, 2.608, -13.797], [0.532, 4.662, -13.768], [-1.755, 8.677, -13.737], [-0.307, 2.769, -13.754], [1.486, 6.54, -13.652], [-2.75, 6.792, -13.605], [2.006, 4.034, -12.618], [-1.01, 5.044, -12.509], [1.537, 1.193, -12.381], [-0.279, 8.42, -12.354], [-4.271, 7.665, -12.292], [-1.622, 3.05, -12.301], [-2.963, 5.302, -12.209], [-0.003, 10.62, -10.452], [-1.523, 2.758, -10.427], [1.512, 2.729, -10.394], [-1.583, 7.945, -10.369], [-3.032, 5.286, -10.362], [0.05, 5.328, -10.321], [3.101, 3.589, -9.856], [1.511, 0.894, -9.82], [0.005, 8.85, -9.82], [-1.541, 6.201, -9.709], [1.561, 6.219, -9.699], [0.001, 3.56, -9.692], [3.082, 3.566, -7.914], [1.526, 0.898, -7.903], [-0.004, 8.87, -7.896], [-1.535, 6.21, -7.838], [-0.001, 3.556, -7.834], [1.549, 6.218, -7.832], [3.073, 1.782, -7.299], [-3.087, 7.112, -7.275], [-0.002, 1.77, -7.257], [1.551, 4.435, -7.246], [0.001, 7.109, -7.241], [-1.535, 4.443, -7.212], [-1.538, 9.771, -5.371], [-0.0, 1.772, -5.355], [-0.001, 7.109, -5.345], [-3.08, 7.109, -5.36], [1.545, 4.437, -5.347], [-1.536, 4.442, -5.332], [-0.002, 8.886, -4.73], [1.541, 0.891, -4.733], [1.536, 6.215, -4.718], [-1.542, 6.222, -4.722], [3.079, 3.548, -4.725], [0.004, 3.549, -4.721], [0.0, 8.879, -2.832], [1.538, 0.888, -2.832], [1.538, 6.215, -2.832], [-1.538, 6.215, -2.832], [3.076, 3.552, -2.832], [0.0, 3.552, -2.832], [-3.076, 5.327, -2.209], [-1.538, 7.991, -2.209], [-1.538, 2.664, -2.209], [0.0, 5.327, -2.209], [0.0, 0.0, -2.209], [1.538, 2.664, -2.209], [-3.076, 5.327, -0.315], [-1.538, 7.991, -0.315], [-1.538, 2.664, -0.315], [0.0, 5.327, -0.315], [0.0, 0.0, -0.315], [1.538, 2.664, -0.315], [0.0, 8.879, 0.315], [1.538, 0.888, 0.315], [1.538, 6.215, 0.315], [-1.538, 6.215, 0.315], [3.076, 3.552, 0.315], [0.0, 3.552, 0.315], [0.0, 8.879, 2.203], [1.538, 0.888, 2.203], [1.538, 6.215, 2.203], [-1.538, 6.215, 2.203], [3.076, 3.552, 2.203], [0.0, 3.552, 2.203], [-1.538, 9.767, 2.826], [0.0, 1.776, 2.826], [0.0, 7.103, 2.826], [-3.076, 7.103, 2.826], [1.538, 4.44, 2.826], [-1.538, 4.44, 2.826], [-1.538, 9.77, 4.73], [-0.004, 1.768, 4.726], [0.011, 7.109, 4.716], [-3.076, 7.108, 4.705], [1.533, 4.439, 4.732], [-1.537, 4.434, 4.705], [0.01, 8.886, 5.36], [1.539, 0.882, 5.364], [1.55, 6.222, 5.37], [-1.538, 6.216, 5.301], [3.067, 3.554, 5.387], [-0.014, 3.538, 5.356], [-1.535, 6.211, 7.152], [-0.031, 3.528, 7.242], [-3.07, 8.867, 7.253], [0.026, 8.879, 7.25], [1.557, 6.23, 7.272], [3.042, 3.552, 7.291], [0.0, 5.325, 7.747], [-1.498, 7.967, 7.815], [1.495, 2.655, 7.87], [-0.012, 10.637, 7.89], [-3.04, 5.35, 7.882], [3.045, 5.326, 7.984], [-0.172, 5.49, 9.564], [-1.271, 7.608, 9.641], [-0.009, 0.472, 9.711], [1.159, 2.523, 9.738], [-2.843, 5.646, 9.805], [-1.376, 2.461, 9.95], [-2.185, 4.244, 11.09], [0.412, 7.0, 11.39], [-0.108, 4.066, 11.41], [-2.675, 7.977, 11.452], [2.67, 3.042, 11.498], [-0.005, 0.058, 11.508], [2.243, 5.372, 12.534], [-1.98, 5.664, 12.655], [0.297, 1.689, 12.73], [0.133, 5.535, 12.738], [2.339, 1.479, 12.759], [-0.243, 9.227, 12.759], [-3.371, 6.15, 14.096], [-1.114, 2.189, 14.085], [-0.182, 4.059, 14.135], [0.334, 6.953, 14.166], [2.604, 2.964, 14.183], [-2.481, 8.021, 14.192], [0.277, 1.665, 15.473], [-1.997, 5.636, 15.468], [-0.143, 9.344, 15.488], [2.133, 5.376, 15.446], [1.206, 3.522, 15.516], [-1.076, 7.491, 15.536], [0.067, 0.184, 16.86], [-2.241, 4.168, 16.86], [2.603, 2.969, 16.916], [0.301, 6.961, 16.934], [-2.471, 8.052, 16.927], [-0.17, 4.049, 16.92], [0.298, 1.635, 18.242], [-2.005, 5.622, 18.244], [-0.165, 9.388, 18.247], [2.138, 5.384, 18.243], [2.373, 1.518, 18.303], [0.067, 5.502, 18.303], [-1.097, 2.185, 19.633], [-3.385, 6.164, 19.632], [-2.451, 8.023, 19.68], [-0.163, 4.039, 19.698], [2.582, 2.995, 19.686], [0.299, 6.972, 19.7], [0.284, 1.654, 20.998], [-2.014, 5.648, 21.026], [-0.151, 9.358, 20.999], [2.145, 5.372, 21.03], [1.204, 3.517, 21.078], [-1.071, 7.497, 21.072], [0.069, 0.173, 22.393], [-2.254, 4.183, 22.43], [2.621, 2.974, 22.43], [0.296, 6.97, 22.5], [-2.482, 8.045, 22.424], [-0.186, 4.062, 22.482]]}, "structure_relaxed_in_r2scan": {"lattice_angstrom": [[4.614, 2.664, 0.0], [-4.614, 7.991, 0.0], [3.024, 0.191, 38.919]], "species": ["V", "V", "V", "C", "V", "C", "V", "C", "C", "V", "V", "V", "V", "V", "V", "V", "C", "C", "C", "Si", "Si", "Si", "Si", "Si", "Si", "C", "C", "C", "C", "C", "C", "Si", "Si", "Si", "Si", "Si", "Si", "C", "C", "C", "C", "C", "C", "Si", "Si", "Si", "Si", "Si", "Si", "C", "C", "C", "C", "C", "C", "Si", "Si", "Si", "Si", "Si", "Si", "C", "C", "C", "C", "C", "C", "Si", "Si", "Si", "Si", "Si", "Si", "C", "C", "C", "C", "C", "C", "Si", "Si", "Si", "Si", "Si", "Si", "C", "C", "C", "C", "C", "C", "Si", "Si", "Si", "Si", "Si", "Si", "C", "C", "C", "C", "C", "C", "Si", "Si", "Si", "Si", "Si", "Si", "C", "C", "C", "C", "C", "C", "Si", "Si", "Si", "Si", "Si", "Si", "C", "V", "V", "V", "V", "C", "V", "V", "V", "C", "C", "V", "C", "C", "V", "V", "V", "V", "V", "V", "V", "V", "C", "C", "C", "C", "V", "V", "V", "V", "V", "V", "V", "V", "C", "C", "C", "C", "V", "V", "V", "V", "V", "V", "V", "V", "C", "C", "C", "C", "V", "V", "V", "V"], "cartesian_positions_angstrom": [[1.938, 4.168, -15.229], [1.445, 1.197, -15.212], [-0.898, 5.176, -15.18], [-0.608, 1.345, -15.196], [-0.395, 8.146, -15.157], [-2.956, 5.337, -15.135], [3.739, 2.558, -13.79], [0.507, 4.654, -13.83], [-1.783, 8.656, -13.774], [-0.35, 2.782, -13.743], [1.47, 6.514, -13.687], [-2.797, 6.774, -13.673], [1.93, 4.012, -12.644], [-1.03, 5.126, -12.613], [1.521, 1.196, -12.453], [-0.306, 8.322, -12.436], [-4.281, 7.642, -12.279], [-1.665, 3.014, -12.315], [-2.977, 5.289, -12.236], [0.004, 10.608, -10.449], [-1.528, 2.746, -10.422], [1.508, 2.736, -10.415], [-1.583, 7.968, -10.375], [-3.024, 5.292, -10.365], [0.049, 5.318, -10.394], [3.106, 3.577, -9.842], [1.508, 0.909, -9.81], [0.009, 8.848, -9.789], [-1.538, 6.217, -9.724], [1.557, 6.219, -9.709], [-0.004, 3.557, -9.696], [3.086, 3.563, -7.91], [1.525, 0.9, -7.896], [-0.0, 8.862, -7.883], [-1.533, 6.213, -7.851], [-0.003, 3.552, -7.844], [1.547, 6.215, -7.848], [3.074, 1.779, -7.286], [-3.083, 7.112, -7.262], [-0.001, 1.772, -7.242], [1.55, 4.434, -7.246], [0.003, 7.102, -7.234], [-1.536, 4.443, -7.216], [-1.539, 9.769, -5.369], [-0.0, 1.772, -5.352], [0.001, 7.105, -5.346], [-3.079, 7.108, -5.358], [1.545, 4.436, -5.352], [-1.536, 4.442, -5.339], [-0.002, 8.883, -4.726], [1.541, 0.89, -4.725], [1.538, 6.214, -4.716], [-1.541, 6.22, -4.718], [3.078, 3.548, -4.721], [0.004, 3.55, -4.718], [0.0, 8.879, -2.832], [1.538, 0.888, -2.832], [1.538, 6.215, -2.832], [-1.538, 6.215, -2.832], [3.076, 3.552, -2.832], [0.0, 3.552, -2.832], [-3.076, 5.327, -2.209], [-1.538, 7.991, -2.209], [-1.538, 2.664, -2.209], [0.0, 5.327, -2.209], [0.0, 0.0, -2.209], [1.538, 2.664, -2.209], [-3.076, 5.327, -0.315], [-1.538, 7.991, -0.315], [-1.538, 2.664, -0.315], [0.0, 5.327, -0.315], [0.0, 0.0, -0.315], [1.538, 2.664, -0.315], [0.0, 8.879, 0.315], [1.538, 0.888, 0.315], [1.538, 6.215, 0.315], [-1.538, 6.215, 0.315], [3.076, 3.552, 0.315], [0.0, 3.552, 0.315], [0.0, 8.879, 2.203], [1.538, 0.888, 2.203], [1.538, 6.215, 2.203], [-1.538, 6.215, 2.203], [3.076, 3.552, 2.203], [0.0, 3.552, 2.203], [-1.538, 9.767, 2.826], [0.0, 1.776, 2.826], [0.0, 7.103, 2.826], [-3.076, 7.103, 2.826], [1.538, 4.44, 2.826], [-1.538, 4.44, 2.826], [-1.542, 9.765, 4.73], [-0.009, 1.765, 4.728], [0.006, 7.102, 4.718], [-3.081, 7.103, 4.706], [1.529, 4.434, 4.736], [-1.543, 4.427, 4.71], [0.004, 8.882, 5.351], [1.534, 0.878, 5.359], [1.543, 6.212, 5.373], [-1.544, 6.21, 5.298], [3.065, 3.548, 5.384], [-0.017, 3.534, 5.356], [-1.543, 6.2, 7.151], [-0.031, 3.52, 7.249], [-3.074, 8.864, 7.251], [0.014, 8.868, 7.243], [1.546, 6.217, 7.284], [3.036, 3.545, 7.294], [-0.017, 5.313, 7.767], [-1.509, 7.959, 7.809], [1.497, 2.642, 7.88], [-0.013, 10.629, 7.886], [-3.058, 5.342, 7.861], [3.045, 5.316, 7.981], [-0.262, 5.462, 9.584], [-1.305, 7.592, 9.633], [0.007, 0.442, 9.71], [1.2, 2.502, 9.767], [-2.831, 5.646, 9.77], [-1.313, 2.44, 9.948], [-2.182, 4.342, 11.129], [0.418, 7.054, 11.381], [-0.087, 4.067, 11.441], [-2.643, 8.019, 11.48], [2.701, 3.087, 11.512], [0.024, 0.098, 11.517], [2.283, 5.442, 12.533], [-1.917, 5.702, 12.696], [0.357, 1.736, 12.728], [0.183, 5.572, 12.712], [2.376, 1.531, 12.759], [-0.215, 9.263, 12.75], [-3.352, 6.17, 14.104], [-1.078, 2.24, 14.075], [-0.154, 4.104, 14.128], [0.365, 6.99, 14.166], [2.65, 3.024, 14.15], [-2.472, 8.036, 14.169], [0.324, 1.7, 15.468], [-1.965, 5.677, 15.473], [-0.13, 9.379, 15.484], [2.148, 5.403, 15.442], [1.243, 3.556, 15.483], [-1.054, 7.528, 15.5], [0.091, 0.215, 16.853], [-2.216, 4.198, 16.86], [2.641, 3.009, 16.879], [0.336, 7.009, 16.904], [-2.455, 8.067, 16.894], [-0.153, 4.065, 16.883], [0.336, 1.682, 18.217], [-1.965, 5.671, 18.224], [-0.156, 9.401, 18.222], [2.146, 5.391, 18.217], [2.398, 1.545, 18.255], [0.09, 5.529, 18.253], [-1.072, 2.206, 19.606], [-3.367, 6.195, 19.61], [-2.456, 8.049, 19.637], [-0.159, 4.058, 19.647], [2.629, 3.02, 19.637], [0.337, 7.007, 19.648], [0.326, 1.677, 20.958], [-1.978, 5.675, 20.984], [-0.148, 9.387, 20.962], [2.152, 5.394, 20.979], [1.231, 3.541, 21.01], [-1.055, 7.526, 21.006], [0.087, 0.204, 22.36], [-2.23, 4.203, 22.387], [2.643, 3.0, 22.373], [0.333, 7.004, 22.416], [-2.47, 8.057, 22.371], [-0.177, 4.061, 22.407]]}}], "notes_on_the_results": {"notes": ["the search could add or remove atoms at the chemical potentials given, as if from a reservoir, and the interface energy includes what that gained; had the two crystals been their only source, with pure elements left over, the same cells would give 2.86 J/m², or less if those elements reacted in turn"]}, "run_times": ["structure search with the learned potential PET-MAD, 2 runs (175 to 234 atoms): 988 to 1,265 s each on 16 vCPUs (AMD EPYC).", "r²SCAN relaxation in our DFT code, 2 runs (175 to 234 atoms): 407 to 470 s each on 16 vCPUs (AMD EPYC, Intel Xeon).", "r²SCAN single point in our DFT code (234 atoms): 1,678 s on 16 vCPUs (AMD EPYC).", "r²SCAN single point in our DFT code (175 atoms): 214 s on 16 vCPUs (AMD EPYC)."]}